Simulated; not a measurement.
{"formula": "ScV(PO4)2", "space_group": "C2/m", "property": "magnetic ground state among collinear orders", "method": {"name": "r²SCAN+U (U = 1 eV on V)", "program": "dft", "known_error": "On oxides and halides with a U in our tests, it told rightly whether a magnet has a net moment or is an antiferromagnet in 158 of 184, missed measured ordered moments by 0.3 μB on average, and gave an order to 10 of 11 that really have none. Its competing phases and elements may have used one too. Put on one zero, their energies agreed within 0.13 meV per atom in nine of ten, but about one magnetic run in fifty ended in another state."}, "notes": ["The moments are spins alone, and a site's is that within a sphere whose radius is about 0.4 of its atom's shortest bond.", "In our tests on oxides, the gap in r²SCAN with a U missed measured ones by 0.5 eV on average, and was about as often too wide as too narrow."], "caution": "Some of these results are doubtful; see the notes after them.", "structure": {"cell": {"a": 7.895, "b": 5.27, "c": 6.491, "beta": 90.73}, "sites": [["Sc", "2a", 0, 0, 0], ["V", "2c", 0, 0, 0.5], ["P", "4i", 0.3519, 0, 0.7425], ["O", "4i", 0.2413, 0, 0.5491], ["O", "4i", 0.2523, 0, 0.9401], ["O", "8j", 0.0338, 0.2577, 0.2588]], "relaxed_in": "r²SCAN+U (U = 1 eV on V)", "starting_structure": "a calculated one from the Alexandria database"}, "values": {"magnetic_order": "antiferromagnetic", "kind_of_order_is_decided_in_this_method": true, "net_moment_μB_per_formula_unit": 0.0, "site_moments_μB": {"V": [1.52, -1.52]}, "list_of_orders": [{"order": "the ground state's order (spins opposed in half of the V–V pairs at 4.75 Å and all at 6.49 Å)", "energy_meV_per_magnetic_atom": -2.0}, {"order": "spins opposed in half of the V–V pairs at 4.75 Å and none at 6.49 Å", "energy_meV_per_magnetic_atom": -1.7}, {"order": "spins opposed in all of the V–V pairs at 4.75 Å and all at 6.49 Å", "energy_meV_per_magnetic_atom": -1.6}, {"order": "spins opposed in all of the V–V pairs at 4.75 Å and none at 6.49 Å", "energy_meV_per_magnetic_atom": -1.3}, {"order": "parallel spins", "energy_meV_per_magnetic_atom": 0}]}, "ground_state": {"method": "r²SCAN+U", "program": "dft", "energy_above_hull_meV_per_atom": 31}, "notes_on_the_results": {"notes": ["By their coarse meshes of k-points, the list's energies can be several meV off.", "Spins are opposed in half of the V–V pairs at 4.75 Å and in all at 5.27 Å. The spins form alternating (1 1 −1) layers, 3.6 Å apart.", "This is the lowest state found from seven collinear starts. The list's distances and energies, per V, are from rougher runs with fewer k-points, on the structure relaxed from parallel spins. With the full k-points, and relaxed only where that promised a gain, this state lies 2.0 meV per V below parallel spins. Relaxing this order promised next to no gain, so its structure is the one to which the parallel start relaxed. The list leaves out further states, from −0.3 up.", "The electrons with a U may settle in several states, and this is the lowest that a search found in this cell."]}}